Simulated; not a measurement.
{"series": "Loss of a proton from Mg(II) with 1 × citrate, at a net charge of q", "what_changes": "the net charge q, by protons", "about": "These values are gathered from the members' own records, and the series may have further members that aren't given here. A pair of members is compared in the methods that have both. The methods disagree on it if two put it in opposite orders, each by more than any stated margin, and it's otherwise too close to tell if one is within that margin. Signs are counted likewise. A percentage is null where the mean size is within the margin. Agreement between methods doesn't show that they're right.", "quantities": [{"quantity": "pKa, with 12 outer waters", "methods_and_checks": ["Single points in def2-TZVPD and SMD water, with any CCSD(T) in a local approximation (DLPNO) and near its basis limit, on B3LYP-D4's structures and vibrations of the lowest forms that a learned potential proposed, at 25 °C. Any CCSD(T) has ωB97M-V's outer waters. All methods share their arrangements, which scatter by about 6 kJ/mol a solute, so small differences between members may be chance. Against 183 pKa values of complexes and oxoacids that were measured, or follow from measured constants, ωB97M-V's values with 12 outer waters were 1.6 powers of ten off on average (26% of their mean size), with a mean error of −0.3. The other methods' average misses were: PBE0-D3(BJ) 2.2, r²SCAN-D4 2.6, CCSD(T) 2.1 (on 81). Between like-charged cases that differ only in the ion or the ligand, the 1548 changes were off by 55% of their measured mean size, and 90% of the 1221 of a power of ten or more had the right sign. Within one oxidation state, the 563 changes were off by 80% of their measured mean size, and 85% of the 362 of a power of ten or more had the right sign. The check of ωB97M-V, whose marks were 2 powers of ten, 50% and 85%, was missed. "], "members": [{"member": "q = 0", "note": "[Mg(C₆H₆O₇)(H₂O)₃] ⇌ [Mg(C₆H₅O₇)(H₂O)₃]⁻ + H⁺.", "ωB97M-V": 1.2, "PBE0-D3(BJ)": 1.0, "r²SCAN-D4": -0.2}, {"member": "q = −1", "note": "[Mg(C₆H₅O₇)(H₂O)₃]⁻ ⇌ [Mg(C₆H₅O₇)(OH)(H₂O)₂]²⁻ + H⁺.", "ωB97M-V": 12.9, "PBE0-D3(BJ)": 12.5, "r²SCAN-D4": 11.9}], "agreement": {"margin": 0.5, "all methods": {"on_each_member's_sign": {"agree": 1, "disagree": 0, "too_close_to_tell": 1}, "on_each_pair's_order": {"agree": 1, "disagree": 0}}, "PBE0-D3(BJ) against ωB97M-V": {"on_each_member's_sign": {"agree": 2, "disagree": 0}, "on_each_pair's_order": {"agree": 1, "disagree": 0}, "mean_difference": -0.3, "mean_absolute_difference_as_percent_of_the_mean_size": 4.3, "mean_absolute_difference_in_changes_between_members_as_percent_of_their_mean_size": 1.7}, "r²SCAN-D4 against ωB97M-V": {"on_each_member's_sign": {"agree": 1, "disagree": 0, "too_close_to_tell": 1}, "on_each_pair's_order": {"agree": 1, "disagree": 0}, "mean_difference": -1.2, "mean_absolute_difference_as_percent_of_the_mean_size": 17.0, "mean_absolute_difference_in_changes_between_members_as_percent_of_their_mean_size": 3.4}}}, {"quantity": "pKa, with no outer waters", "methods_and_checks": ["Single points in def2-TZVPD and SMD water, with any CCSD(T) in a local approximation (DLPNO) and near its basis limit, on B3LYP-D4's structures and vibrations of the lowest forms that a learned potential proposed, at 25 °C. Each species' form was chosen by ωB97M-V, allowing for outer waters, and so needn't be its lowest without them, or in another method. Against 184 pKa values of complexes and oxoacids that were measured, or follow from measured constants, ωB97M-V's values with no outer waters were 3.7 powers of ten off on average (61% of their mean size), with a mean error of −1.6. The other methods' average misses were: PBE0-D3(BJ) 3.7, r²SCAN-D4 3.6, LC-ωPBE-D3(BJ) 3.8, CCSD(T) 4.3 (on 98). Between like-charged cases that differ only in the ion or the ligand, the 1583 changes were off by 91% of their measured mean size, and 87% of the 1256 of a power of ten or more had the right sign. Within one oxidation state, the 564 changes were off by 118% of their measured mean size, and 85% of the 363 of a power of ten or more had the right sign. The check of ωB97M-V, whose marks were 2 powers of ten, 50% and 85%, was missed. "], "members": [{"member": "q = 0", "note": "[Mg(C₆H₆O₇)(H₂O)₃] ⇌ [Mg(C₆H₅O₇)(H₂O)₃]⁻ + H⁺.", "ωB97M-V": 3.3, "PBE0-D3(BJ)": 6.4, "r²SCAN-D4": 5.1, "LC-ωPBE-D3(BJ)": 6.2}, {"member": "q = −1", "note": "[Mg(C₆H₅O₇)(H₂O)₃]⁻ ⇌ [Mg(C₆H₅O₇)(OH)(H₂O)₂]²⁻ + H⁺.", "ωB97M-V": 13.2, "PBE0-D3(BJ)": 16.3, "r²SCAN-D4": 14.9, "LC-ωPBE-D3(BJ)": 16.2}], "agreement": {"margin": 0.5, "all methods": {"on_each_member's_sign": {"agree": 2, "disagree": 0}, "on_each_pair's_order": {"agree": 1, "disagree": 0}}, "PBE0-D3(BJ) against ωB97M-V": {"on_each_member's_sign": {"agree": 2, "disagree": 0}, "on_each_pair's_order": {"agree": 1, "disagree": 0}, "mean_difference": 3.1, "mean_absolute_difference_as_percent_of_the_mean_size": 37.6, "mean_absolute_difference_in_changes_between_members_as_percent_of_their_mean_size": 0.0}, "r²SCAN-D4 against ωB97M-V": {"on_each_member's_sign": {"agree": 2, "disagree": 0}, "on_each_pair's_order": {"agree": 1, "disagree": 0}, "mean_difference": 1.75, "mean_absolute_difference_as_percent_of_the_mean_size": 21.2, "mean_absolute_difference_in_changes_between_members_as_percent_of_their_mean_size": 1.0}, "LC-ωPBE-D3(BJ) against ωB97M-V": {"on_each_member's_sign": {"agree": 2, "disagree": 0}, "on_each_pair's_order": {"agree": 1, "disagree": 0}, "mean_difference": 2.95, "mean_absolute_difference_as_percent_of_the_mean_size": 35.8, "mean_absolute_difference_in_changes_between_members_as_percent_of_their_mean_size": 1.0}}}]}